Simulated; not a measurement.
{"formula": "Sr2AgBi2", "space_group": "C2/m", "property": "Bader charges", "method": {"name": "r²SCAN+rVV10, with Bader's analysis of the density", "program": "our DFT code", "known_error": "In our tests on over 100 crystals, our DFT code's and VASP's mean charges of an element differed by 0.01 e in the median, and by about 0.3 e at most, in perchlorates, where our DFT code's match a calculation with all the electrons."}, "notes": ["Sites are numbered by element in the order of the structure's list, and are given only where an element's atoms differ by 0.05 e or more.", "A Bader charge is not an oxidation state: in a salt it's usually smaller, and in an alloy it also counts how the atoms share the space.", "Our own script averages the atoms' charges, and gives any maximum of the density on a bond between two like atoms of a non-metal or metalloid to those atoms.", "Electrons between the atoms, as in an electride, count as an atom's unless the density has a maximum there.", "The values leave out spin–orbit coupling."], "structure": {"cell": {"a": 12.423, "b": 4.826, "c": 11.767, "beta": 114.99}, "sites": [["Sr", "4i", 0.0177, 0, 0.3479], ["Sr", "4i", 0.1743, 0, 0.1053], ["Ag", "4i", 0.3012, 0, 0.6608], ["Bi", "4i", 0.3355, 0, 0.4125], ["Bi", "4i", 0.4609, 0, 0.1193]], "relaxed_in": "r²SCAN+rVV10", "starting_structure": "a calculated one from the Alexandria database"}, "values": {"mean_charges_e": {"Sr": 1.37, "Ag": -0.42, "Bi": -1.16}, "charges_of_unlike_sites_e": {"Bi1": -0.98, "Bi2": -1.33}, "mean_basin_volumes_Å3": {"Sr": 21.7, "Ag": 26.8, "Bi": 44.9}}, "ground_state": {"method": "r²SCAN+rVV10", "program": "our DFT code", "energy_above_hull_meV_per_atom": 71, "magnetic_order": "none"}, "notes_on_the_results": {"notes": ["The remaining notes are on the crystal's structure and ground state.", "Spin–orbit coupling takes the ground state's density of states at the Fermi level from 0.14 to 0.20 per eV per atom."]}, "run_times": {"this_property": ["Our DFT code, r²SCAN+rVV10 single point with Bader charges (10 atoms, 288 k-points): 17 s on 16 vCPUs (AMD EPYC)."]}}